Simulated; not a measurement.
{"formula": "CaZnMn3Si5O15", "space_group": "P-1", "property": "Bader charges", "method": {"name": "r²SCAN+U (U = 1.7 eV on Mn), with Bader's analysis of the density", "program": "our DFT code", "known_error": "In our tests on over 100 crystals, our DFT code's and VASP's mean charges of an element differed by 0.01 e in the median, and by about 0.3 e at most, in perchlorates, where our DFT code's match a calculation with all the electrons."}, "notes": ["Sites are numbered by element in the order of the structure's list, and are given only where an element's atoms differ by 0.05 e or more.", "A Bader charge is not an oxidation state: in a salt it's usually smaller, and in an alloy it also counts how the atoms share the space.", "Our own script averages the atoms' charges, and gives any maximum of the density on a bond between two like atoms of a non-metal or metalloid to those atoms.", "The remaining notes are on the crystal's structure and ground state.", "In our tests on oxides of divalent Mn or Ni, the gap in r²SCAN with a U was mostly too narrow, by up to 1.8 eV.", "r²SCAN+U can choose the wrong magnetic order, or give one to a crystal that really has none."], "caution": "The crystal's structure or ground state is in some doubt; see the notes after the results.", "values": {"mean_charges_e": {"Ca": 1.64, "Zn": 1.39, "Mn": 1.58, "Si": 3.32, "O": -1.63}, "charges_of_unlike_sites_e": {"O1": -1.69, "O2": -1.69, "O3": -1.61, "O4": -1.7, "O5": -1.6, "O6": -1.7, "O7": -1.7, "O8": -1.58, "O9": -1.56, "O10": -1.61, "O11": -1.56, "O12": -1.61, "O13": -1.6, "O14": -1.57, "O15": -1.62}, "mean_basin_volumes_Å3": {"Ca": 11.7, "Zn": 9.9, "Mn": 10.3, "Si": 2.8, "O": 15.0}}, "structure": {"cell": {"a": 6.716, "b": 7.714, "c": 11.72, "alpha": 105.28, "beta": 92.03, "gamma": 93.36}, "sites": [["Ca", "2i", 0.1294, 0.0451, 0.1959], ["Zn", "2i", 0.3118, 0.3156, 0.4814], ["Mn", "2i", 0.3147, 0.4924, 0.7725], ["Mn", "2i", 0.3733, 0.6827, 0.0573], ["Mn", "2i", 0.4629, 0.8832, 0.3549], ["Si", "2i", 0.0013, 0.2248, 0.6215], ["Si", "2i", 0.1399, 0.269, 0.9726], ["Si", "2i", 0.2068, 0.4592, 0.2437], ["Si", "2i", 0.2597, 0.7415, 0.5892], ["Si", "2i", 0.3502, 0.9262, 0.8465], ["O", "2i", 0.0106, 0.5761, 0.2801], ["O", "2i", 0.0597, 0.7347, 0.5057], ["O", "2i", 0.0788, 0.7422, 0.0857], ["O", "2i", 0.1345, 0.3139, 0.1171], ["O", "2i", 0.1516, 0.9241, 0.3528], ["O", "2i", 0.2019, 0.055, 0.9363], ["O", "2i", 0.2055, 0.8604, 0.7224], ["O", "2i", 0.2392, 0.2023, 0.6221], ["O", "2i", 0.2433, 0.3254, 0.3247], ["O", "2i", 0.3101, 0.3996, 0.9368], ["O", "2i", 0.3184, 0.5477, 0.6001], ["O", "2i", 0.3911, 0.5985, 0.2346], ["O", "2i", 0.3934, 0.7518, 0.8905], ["O", "2i", 0.4485, 0.838, 0.5398], ["O", "2i", 0.4591, 0.9545, 0.1786]], "relaxed_in": "r²SCAN+U (U = 1.7 eV on Mn)", "starting_structure": "a calculated one from the Open Quantum Materials Database"}, "ground_state": {"method": "r²SCAN+U", "program": "our DFT code", "energy_above_hull_meV_per_atom": 2, "magnetic_order": "antiferromagnetic", "kind_of_order_is_decided_in_this_method": false}, "notes_on_the_results": {"notes": ["The remaining notes are on the crystal's structure and ground state.", "The magnetic order is undecided, since the lowest states are too close to rank with confidence.", "The gap depends on the order: in r²SCAN+U and on the same k-points, another state, with a net moment of 5.0 μB per formula unit, has a gap that is 0.08 eV narrower."]}, "run_times": {"this_property": ["Our DFT code, r²SCAN+U single point with Bader charges (50 atoms, 72 k-points, spin-polarised): 4.6 min on 16 vCPUs (AMD EPYC)."]}}